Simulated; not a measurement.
{"formula": "CsMgNiCl6", "space_group": "C2", "property": "relaxed structure and formation energy", "method": {"name": "r²SCAN+U+rVV10 (U = 2.4 eV on Ni)", "program": "dft", "known_error": "On oxides and halides with a U in our tests, it missed measured formation enthalpies by 0.03 eV per atom and volumes by 2% on average. Its competing phases and elements may have used any of our builds. Put on one zero, their energies agreed within 0.13 meV per atom in nine of ten, but about one magnetic run in fifty ended in another state."}, "notes": ["A learned potential took the relaxation's first steps, and DFT finished it. No distortion of lower symmetry was looked for, except any that an order of spins or orbitals brings, so the crystal may be unstable against one.", "The hull is built from a list of measured and predicted phases of these elements, in the same method. Most of those were relaxed by a learned potential and then loosely by DFT, which in a few left the potential's cell as it was.", "The energies of the metals with a U, and of O₂, F₂ and Cl₂, each have a shift that is fitted to measured formation enthalpies.", "A label such as Cl1 counts that element's sites, in the structure's order.", "The formation energy is relative to bcc Cs, hcp Mg, Ni's fitted energy and Cl₂'s fitted energy.", "Our list of phases has no other structure of this formula, so none was compared.", "Its gap is called direct or indirect in the zone of the magnetic cell, which is twice as large as the crystal's primitive cell and folds its bands.", "In our tests on five chlorides and bromides, the gap in r²SCAN with a U was up to 1.5 eV too narrow.", "r²SCAN+U+rVV10 can choose the wrong magnetic order, or give one to a crystal that really has none."], "caution": "Some of these results are doubtful; see the notes after them.", "values": {"formation_energy_eV_per_atom": -1.5, "energy_above_hull_meV_per_atom": 121, "band_gap_eV": 0.5, "gap_is_direct": false, "least_direct_gap_eV": 0.53, "density_g_per_cm3": 2.74, "volume_Å3_per_atom": 28.9, "magnetic_order": "antiferromagnetic", "kind_of_order_is_decided_in_this_method": true, "net_moment_μB_per_formula_unit": 0.0, "dimensions_of_bonding": 3, "is_polar": true, "nearest_neighbours_Å": {"Ni–Cl": 2.25, "Mg–Cl": 2.42, "Cs–Cl": 3.39}, "neighbours": {"Cs": "6 Cl (2 at 3.39, 2 at 3.41 and 2 at 3.43 Å)", "Mg": "6 Cl (2 at 2.42 and 4 at 2.51 Å) [MgCl₆ octahedron, angles 76 to 106°]", "Ni": "6 Cl (2 at 2.25, 2 at 2.26 and 2 at 2.50 Å) [NiCl₆ octahedron, uneven bonds, angles 86 to 96°]", "Cl1": "1 Ni at 2.25 Å, 1 Mg at 2.51 Å and 1 Cs at 3.39 Å", "Cl2": "1 Ni at 2.26 Å, 1 Mg at 2.51 Å and 1 Cs at 3.41 Å", "Cl3": "1 Mg at 2.42 Å, 1 Ni at 2.50 Å and 1 Cs at 3.43 Å"}, "shortest_distances_of_other_pairs_Å": {"Mg–Ni": 3.58}, "lowest_mixture_of_other_formulas": [{"formula": "CsMgCl3", "space_group": "P6_3/mmc", "share_of_atoms": 0.37, "formation_energy_eV_per_atom": -2.285, "structure_is_from": "the Materials Project"}, {"formula": "NiCl2", "space_group": "R-3m", "share_of_atoms": 0.333, "formation_energy_eV_per_atom": -1.039, "structure_is_from": "the Materials Project"}, {"formula": "CsCl4", "space_group": "P2_1/c", "share_of_atoms": 0.185, "formation_energy_eV_per_atom": -1.016, "structure_is_by_analogy": true}, {"formula": "MgCl2", "space_group": "R-3m", "share_of_atoms": 0.111, "formation_energy_eV_per_atom": -2.155, "structure_is_from": "the Materials Project"}], "energy_above_that_mixture_meV_per_atom": 121}, "structure": {"cell": {"a": 6.404, "b": 10.414, "c": 7.811, "beta": 92.91}, "sites": [["Cs", "2a", 0, 0, 0], ["Mg", "2b", 0, 0.6674, 0.5], ["Ni", "2b", 0, 0.3214, 0.5], ["Cl", "4c", 0.1397, 0.4777, 0.6678], ["Cl", "4c", 0.1733, 0.1734, 0.6647], ["Cl", "4c", 0.2009, 0.8077, 0.692]], "relaxed_in": "r²SCAN+U+rVV10 (U = 2.4 eV on Ni)", "before_relaxation": {"source": "a calculated one from the Alexandria database", "space_group": "C2", "cell": {"a": 6.508, "b": 10.675, "c": 7.859, "beta": 92.52}, "sites": [["Cs", "2a", 0, 0, 0], ["Mg", "2b", 0, 0.6663, 0.5], ["Ni", "2b", 0, 0.3233, 0.5], ["Cl", "4c", 0.131, 0.4759, 0.667], ["Cl", "4c", 0.1697, 0.1795, 0.6624], ["Cl", "4c", 0.1991, 0.8049, 0.6917]]}}, "notes_on_the_results": {"notes": ["Through its 6 Cl, Mg shares edges with 3 Ni. Through its 6 Cl, Ni shares edges with 3 Mg. That count leaves out Cs.", "Occupations of the d shells' natural orbitals, out of 1 for each spin, with U = 2.4 eV on Ni: Ni, majority 1.00 × 4, 0.76 and minority 1.00 × 3, 0.35, 0.24.", "The electrons with a U may settle in several states, and this is the lowest that a search found in this cell."]}, "run_times": {"relaxation_and_ground_state": ["The learned potential PET-OMat, first guess at the structure, which DFT may not use (9 atoms): 9 s on 4 vCPUs (AMD EPYC).", "r²SCAN+U+rVV10 single point, 8 runs: from 19 s (9 atoms, 72 k-points, light settings) to 37 s (9 atoms, 45 k-points, spin-polarised) on 4 vCPUs (Intel Xeon), summing to 4.2 min.", "r²SCAN+U+rVV10 single point, 13 runs (spin-polarised): from 10 s (9 atoms, 96 k-points, light settings) to 36 s (18 atoms, 80 k-points) on 16 vCPUs (Intel Xeon), summing to 4.8 min.", "r²SCAN+U+rVV10 search for the lowest filling of the orbitals, 3 runs (spin-polarised, light settings): from 39 s (9 atoms, 12 k-points) to 1.7 min (18 atoms, 9 k-points) on 4 vCPUs (Intel Xeon), summing to 3.2 min.", "r²SCAN+U+rVV10 relaxation (9 atoms, 72 k-points, spin-polarised, 6 steps): 29 s on 16 vCPUs (Intel Xeon).", "r²SCAN+U+rVV10 single point with band energies, 2 runs (18 atoms, 80 k-points, spin-polarised): 63 s (bands at 54 k-points) and 2.1 min (bands at 88 k-points) on 16 vCPUs (Intel Xeon).", "Together these used 2.7 vCPU-hours."]}}